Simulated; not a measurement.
{"series": "Defects on a site of Ti in hcp Ti", "what_changes": "the guest", "about": "These values are gathered from the members' own records, and the series may have further members that aren't given here. A pair of members is compared in the methods that have both. The methods disagree on it if two put it in opposite orders, each by more than any stated margin, and it's otherwise too close to tell if one is within that margin. Signs are counted likewise. A percentage is null where the mean size is within the margin. Agreement between methods doesn't show that they're right.", "quantities": [{"quantity": "the relaxation volume, in Å³", "methods_and_checks": ["Plane-wave PAW DFT, from supercells' stresses, with each method on its own lattice. On about 4×4×4 k-points the main method (PBEsol, or RPBE in Fe, Co and Ni) missed 63 measured volumes of solutes and vacancies in elemental metals by just over 25% of their mean size on average, with every clear sign right, which narrowly fails a mark that was set beforehand. It was worst in iron and for both vacancies that were checked, whose contractions came out about twice the measured ones. No compound was checked. The series' departures from straight lines depend on the k-mesh, and are unsure."], "members": [{"member": "Ag on a site of Ti", "PBEsol": -0.6, "r²SCAN": -0.7, "RPBE": -0.1}, {"member": "Al on a site of Ti", "PBEsol": -1.9, "r²SCAN": -2.4, "RPBE": -2.5}, {"member": "Au on a site of Ti", "PBEsol": -1.3, "r²SCAN": -1.8, "RPBE": -1.3}, {"member": "Be on a site of Ti", "PBEsol": -8.1, "r²SCAN": -8.3, "RPBE": -8.7}, {"member": "Cd on a site of Ti", "PBEsol": 2.5, "r²SCAN": 2.5, "RPBE": 3.2}, {"member": "Co on a site of Ti", "PBEsol": -8.1, "r²SCAN": -7.0, "RPBE": -7.9}, {"member": "Cr on a site of Ti", "PBEsol": -4.5, "r²SCAN": -1.8, "RPBE": -3.5}, {"member": "Cu on a site of Ti", "PBEsol": -6.1, "r²SCAN": -6.5, "RPBE": -5.9}, {"member": "Fe on a site of Ti", "PBEsol": -6.9}, {"member": "Ga on a site of Ti", "PBEsol": -3.4, "r²SCAN": -3.8, "RPBE": -3.5}, {"member": "Ge on a site of Ti", "PBEsol": -4.5, "r²SCAN": -5.0, "RPBE": -4.8}, {"member": "Hf on a site of Ti", "PBEsol": 5.0, "r²SCAN": 5.2, "RPBE": 5.5}, {"member": "In on a site of Ti", "PBEsol": 3.8, "r²SCAN": 3.7, "RPBE": 4.2}, {"member": "Ir on a site of Ti", "PBEsol": -4.6, "r²SCAN": -4.8, "RPBE": -4.7}, {"member": "Li on a site of Ti", "PBEsol": -2.0, "r²SCAN": -1.9, "RPBE": -1.8}, {"member": "Mg on a site of Ti", "PBEsol": 2.8, "r²SCAN": 2.7, "RPBE": 2.9}, {"member": "Mn on a site of Ti", "PBEsol": -5.0, "r²SCAN": -2.5, "RPBE": -4.0}, {"member": "Mo on a site of Ti", "PBEsol": -2.0, "r²SCAN": -2.2, "RPBE": -2.4}, {"member": "Nb on a site of Ti", "PBEsol": 1.3, "r²SCAN": 1.2, "RPBE": 1.1}, {"member": "Ni on a site of Ti", "PBEsol": -8.1, "r²SCAN": -8.7, "RPBE": -8.1}, {"member": "P on a site of Ti", "PBEsol": -9.5, "r²SCAN": -9.9, "RPBE": -10.1}, {"member": "Pd on a site of Ti", "PBEsol": -3.7, "r²SCAN": -4.2, "RPBE": -3.7}, {"member": "Pt on a site of Ti", "PBEsol": -4.1, "r²SCAN": -4.9, "RPBE": -4.7}, {"member": "Re on a site of Ti", "PBEsol": -3.8, "r²SCAN": -4.2, "RPBE": -4.3}, {"member": "Rh on a site of Ti", "PBEsol": -5.3, "r²SCAN": -6.0, "RPBE": -5.6}, {"member": "Ru on a site of Ti", "PBEsol": -4.6, "r²SCAN": -4.7, "RPBE": -4.5}, {"member": "S on a site of Ti", "PBEsol": -7.6, "r²SCAN": -7.6, "RPBE": -7.1}, {"member": "Sb on a site of Ti", "PBEsol": 2.9, "r²SCAN": 2.6, "RPBE": 2.8}, {"member": "Sc on a site of Ti", "PBEsol": 5.1, "r²SCAN": 5.6, "RPBE": 5.8}, {"member": "Si on a site of Ti", "PBEsol": -6.5, "r²SCAN": -7.2, "RPBE": -7.4}, {"member": "Sn on a site of Ti", "PBEsol": 3.6, "r²SCAN": 3.4, "RPBE": 3.7}, {"member": "Ta on a site of Ti", "PBEsol": 1.3, "r²SCAN": 1.1, "RPBE": 1.0}, {"member": "W on a site of Ti", "PBEsol": -1.8, "r²SCAN": -2.2, "RPBE": -2.4}, {"member": "Zn on a site of Ti", "PBEsol": -3.8, "r²SCAN": -4.0, "RPBE": -3.4}, {"member": "Zr on a site of Ti", "PBEsol": 5.8, "r²SCAN": 6.1, "RPBE": 6.2}, {"member": "a vacancy of Ti", "PBEsol": -6.9, "r²SCAN": -6.6, "RPBE": -6.5}, {"member": "vanadium on a site of Ti", "PBEsol": -3.7, "r²SCAN": -2.1, "RPBE": -3.9}], "agreement": {"margin": 0.7, "all methods": {"on_each_member's_sign": {"agree": 35, "disagree": 0, "too_close_to_tell": 1}, "on_each_pair's_order": {"agree": 525, "disagree": 7, "too_close_to_tell": 98}}, "r²SCAN against PBEsol": {"on_each_member's_sign": {"agree": 35, "disagree": 0, "too_close_to_tell": 1}, "on_each_pair's_order": {"agree": 529, "disagree": 7, "too_close_to_tell": 94}, "mean_difference": 0.0139, "mean_absolute_difference_as_percent_of_the_mean_size": 11.6, "mean_absolute_difference_in_changes_between_members_as_percent_of_their_mean_size": 15.0}, "RPBE against PBEsol": {"on_each_member's_sign": {"agree": 35, "disagree": 0, "too_close_to_tell": 1}, "on_each_pair's_order": {"agree": 547, "disagree": 0, "too_close_to_tell": 83}, "mean_difference": 0.0278, "mean_absolute_difference_as_percent_of_the_mean_size": 8.9, "mean_absolute_difference_in_changes_between_members_as_percent_of_their_mean_size": 11.2}}}]}